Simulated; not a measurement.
{"formula": "Ti3Se2", "space_group": "I4/mmm", "property": "electric field gradients and quadrupole couplings", "method": {"name": "r²SCAN+rVV10", "program": "dft", "known_error": "In our tests on 74 crystals, 83 quadrupole couplings of various elements lay typically 10% from the measured ones, and within 25% four times in five, though small ones can be far off."}, "notes": ["The gradients are for atoms at rest. Vzz is the tensor's principal value of largest size. A coupling is the size of eQVzz/h, for the isotope's tabulated quadrupole moment Q (Stone, IAEA, INDC(NDS)-0833, 2021). A site's number counts its element's sites in the structure's order."], "caution": "Some of these results are doubtful; see the notes after them.", "structure": {"cell": {"a": 3.358, "c": 16.481}, "sites": [["Ti", "2a", 0, 0, 0], ["Ti", "4e", 0, 0, 0.4014], ["Se", "4e", 0, 0, 0.1605]], "relaxed_in": "r²SCAN+rVV10", "starting_structure": "a guess, made by putting other elements into a known structure and scaling its cell"}, "values": {"sites": {"Ti1": {"Vzz_1e21_V_per_m2": 2.94, "asymmetry": 0.0, "Vzz_axis": "along c (towards a neighbouring Se)", "isotope": "49Ti", "quadrupole_coupling_size_MHz": 17.6, "highest_NQR_line_MHz": 3.76}, "Ti2": {"Vzz_1e21_V_per_m2": 1.51, "asymmetry": 0.0, "Vzz_axis": "along c", "isotope": "49Ti", "quadrupole_coupling_size_MHz": 8.99, "highest_NQR_line_MHz": 1.93}, "Se": {"Vzz_1e21_V_per_m2": 3.41, "asymmetry": 0.0}}}, "ground_state": {"method": "r²SCAN+rVV10", "program": "dft", "energy_above_hull_meV_per_atom": 43, "magnetic_order": "none"}, "notes_on_the_results": {"notes": ["At Se, a coarser mesh of k-points may change the gradient by up to a quarter, or by 0.04 × 10²¹ V/m² where it is small."]}, "run_times": {"this_property": ["r²SCAN+rVV10 single point with electric field gradients (5 atoms, 4,608 k-points): 9 s on 16 vCPUs (AMD EPYC).", "r²SCAN+rVV10 single point with electric field gradients (5 atoms, 2,048 k-points): 14 s on 4 vCPUs (AMD EPYC).", "Together these used 3.3 vCPU-minutes."]}}